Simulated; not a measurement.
{"formula": "Y5Au2Si2", "space_group": "Cmce", "property": "Mössbauer parameters", "of": {"nucleus": "197Au"}, "method": {"name": "r²SCAN", "program": "dft", "known_error": "Those of linear gold(I) were 11 to 38% too small, and those of square-planar gold(III) up to 1.9 mm/s off, most of all where the measured one is near zero."}, "notes": ["Spin–orbit coupling is left out, which can move the gradients at and beside Au. In our tests it moved some heavy elements' by next to nothing, and Bi's in Bi₂Se₃ by over half.", "The line was fitted to shifts from −1.47 to +2.45 mm/s, so one outside that range may be further off."], "structure": {"cell": {"a": 15.439, "b": 7.502, "c": 7.511}, "sites": [["Y", "4a", 0, 0, 0], ["Y", "16g", 0.1354, 0.1789, 0.3287], ["Au", "8d", 0.2066, 0, 0], ["Si", "8f", 0, 0.1186, 0.6201]], "relaxed_in": "r²SCAN", "starting_structure": "a calculated one from the Alexandria database"}, "values": {"sites": {"Au": {"isomer_shift_mm_per_s": null, "quadrupole_splitting_mm_per_s": -2.18, "Vzz_1e21_V_per_m2": -19.8, "asymmetry": 0.49, "Vzz_axis": "along a (towards a neighbouring Y)"}}}, "ground_state": {"method": "r²SCAN", "program": "dft", "energy_above_hull_meV_per_atom": 34, "magnetic_order": "none"}, "notes_on_the_results": {"notes": ["The parameters are for atoms at rest. Velocities are for the γ ray of 77.3 keV. The splitting has the sign of eQVzz, for the ground level's tabulated quadrupole moment Q of +547 mb (Stone, IAEA, INDC(NDS)-0833, 2021).", "At Au the isomer shift comes out as +7.13 mm/s.", "By Löwdin's projections in the DFT code, Au's d orbitals hold 9.57 electrons, and dxy + dx²−y² − (dxz + dyz)/2 − dz² is +0.02, with z along the axis of Vzz. These counts move charge from anions to cations, so they compare only between sites with like neighbours, and to about 0.03 electron. A positive imbalance makes Vzz more positive, but uneven p orbitals, which aren't counted, often outweigh it.", "The isomer shift is against a source in Pt, from the density at the nucleus by a straight line that is fitted to the measured shifts of 12 sites. It misses those by nearly a fifth of their range, so the shift isn't given as a value."]}, "run_times": {"this_property": ["r²SCAN single point with electric field gradients (18 atoms, 560 k-points): 76 s on 4 vCPUs (Intel Xeon).", "r²SCAN single point with electric field gradients on a coarser k-mesh as a check (18 atoms, 200 k-points): 48 s on 4 vCPUs (Intel Xeon).", "r²SCAN single point (18 atoms, 200 k-points): 35 s on 16 vCPUs (Intel Xeon).", "Together these used 18 vCPU-minutes."]}}